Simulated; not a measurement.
{"material": "amorphous Al₇₀La₁₆Sr₁₄ oxide", "family": "amorphous high-κ oxides", "design": {"base": "Al", "second": "Sr", "second_percent": 14, "third": "La", "third_percent": 16, "fourth": null, "fourth_percent": 0, "nitrogen": 0}, "nominal_atomic_percent": {"Al": 28.81, "La": 6.58, "O": 58.85, "Sr": 5.76}, "method": "One cell of this glass, which learned potentials quenched from the melt and DFT then relaxed. One cell's values scatter about the glass's. Springs kept the hot anions from pairing. So fast a quench leaves more disorder than a real glass has, and the composition may really crystallise or unmix. VASP then calculated the cells in r²SCAN+rVV10 at one k-point, without spin. A cell counts as relaxed if no force is over 0.15 eV/Å. A learned potential proposes how the ions follow a strain or a field, and directions in which it slides are pinned. That can leave one cell's modulus a fifth too high. The moduli are Voigt's averages, an upper bound. Neighbours are counted within 1.32 times the cation's usual distance to its three nearest anions, and their means are over the cations. The mean bond length averages each kind of bond's median. The formation energy is from the elements' crystals and molecules, whose runs had their own cutoff and k-meshes, with no correction. ε∞ and the Born charges are plain r²SCAN's. The spectrum is VASP's r²SCAN+U, with a U of 3 eV on La's 4f shell, in Dudarev's form. It is of independent electrons on a 2×2×2 mesh, with the empty bands raised by HSE06's shift from r²SCAN+U's levels. Tauc's line is fitted where α is 30,000 to 200,000 per cm, and no gap is given where it ends well below the cells' lowest transitions. The index is at 633 nm, from ε∞ in a finite field, with that spectrum's dispersion.", "check_against_measurements": {"summary": "Against measurements on dense films and bulk glasses of oxides and oxynitrides, this method's mean error, and its root-mean-square error in a change, were: density 1% low and 5% (45 cases); Young's modulus 18% low and 21% (29 cases); index 1% high and 3% (34 cases); dielectric constant κ 3% low and 37% (76 cases); Tauc gap 13% low and 23% (31 cases, and 1 with no value). Over amorphous materials of all sorts, they were 1% high and 2% for 50 bond lengths, and 1% high and 13% for 53 coordination numbers. No formation energy or thermal conductivity was compared. Those cases had no U on La, so the Tauc gap and the index with it haven't been compared with measurements.", "properties": {"density": {"bar": "met", "least_change_taken_as_resolved": "12%"}, "Young's modulus": {"bar": "missed, with an error in a change of 21% (23% among films), against a bar of 11% and 64% for predicting no change", "least_change_taken_as_resolved": "26%"}, "refractive index": {"bar": "missed, with an error in a change of 4.1% among films, against a bar of 3.5% and 19% for predicting no change", "least_change_taken_as_resolved": "7%"}, "dielectric constant κ": {"bar": "missed, with an error in a change of 37% (45% among films), against a bar of 15% and 90% for predicting no change", "least_change_taken_as_resolved": "57%"}, "Tauc gap": {"bar": "missed, with an error in a change of 23%, against a bar of 9% and 39% for predicting no change", "least_change_taken_as_resolved": "26%"}, "mean bond length": {"bar": "missed, with an error in a change of 2.7% among films, against a bar of 2% and 22% for predicting no change", "least_change_taken_as_resolved": "4%"}, "mean coordination number": {"bar": "missed, with an error in a change of 13% (15% among films), against a bar of 10% and 69% for predicting no change", "least_change_taken_as_resolved": "17%"}}}, "atoms_in_the_cell": {"Al": 29, "La": 7, "O": 60, "Sr": 6}, "density_g_per_cm3": 3.947, "youngs_modulus_gpa": 83.037, "mean_coordination": 5.071, "mean_bond_length_angstrom": 2.099, "formation_energy_ev_per_atom": -3.331, "static_dielectric_constant": 13.201, "refractive_index": 1.745, "tauc_gap_ev": 5.719, "bulk_modulus_gpa": 85.255, "shear_modulus_gpa": 31.038, "electronic_dielectric_constant": 2.986, "hse06_gap_between_levels_at_gamma_ev": 5.251, "failures": [], "structure_from_the_learned_potential": {"cubic_cell_side_angstrom": 11.089, "positions_angstrom": {"Al": [[3.18, 9.989, 3.478], [3.813, 1.889, 10.283], [2.388, 2.013, 7.273], [2.924, 4.528, 5.726], [1.161, 10.98, 5.694], [6.9, 2.434, 4.135], [9.151, 4.915, 10.749], [6.169, 0.635, 9.81], [1.84, 2.609, 4.412], [0.257, 4.029, 6.628], [5.105, 9.605, 11.047], [0.24, 7.322, 6.687], [6.77, 7.096, 10.053], [9.353, 4.185, 4.569], [7.223, 9.814, 8.272], [4.974, 5.226, 3.582], [3.293, 3.71, 1.465], [6.693, 5.23, 5.522], [0.505, 0.541, 10.881], [2.135, 1.252, 1.635], [5.352, 8.257, 4.535], [9.637, 9.568, 7.301], [7.727, 10.568, 4.856], [2.085, 9.363, 0.707], [2.658, 6.63, 8.091], [5.423, 7.587, 7.44], [8.916, 10.926, 10.406], [9.569, 6.705, 4.073], [5.06, 0.764, 2.288]], "La": [[10.572, 7.855, 10.672], [1.181, 4.176, 10.095], [8.698, 5.754, 7.717], [9.051, 1.727, 1.777], [10.782, 9.656, 3.06], [5.213, 4.032, 8.279], [3.878, 6.417, 0.041]], "O": [[1.028, 8.199, 1.458], [0.073, 5.64, 7.253], [8.078, 9.811, 6.489], [7.635, 0.943, 10.904], [8.509, 2.965, 3.729], [10.321, 5.197, 3.555], [3.126, 5.121, 7.316], [3.987, 1.85, 1.263], [10.82, 7.518, 5.024], [6.439, 1.826, 2.555], [1.716, 9.881, 4.445], [1.261, 4.172, 5.158], [8.39, 5.723, 5.109], [5.491, 10.422, 1.442], [2.155, 5.042, 1.21], [6.531, 9.91, 9.967], [0.8, 1.349, 4.815], [8.641, 3.8, 0.866], [7.157, 3.962, 6.863], [8.925, 10.116, 8.842], [3.493, 8.792, 10.999], [4.169, 0.342, 3.772], [5.02, 8.772, 6.245], [5.889, 6.05, 6.839], [3.571, 3.725, 10.712], [10.058, 7.934, 7.772], [3.971, 8.453, 3.473], [8.876, 10.837, 3.528], [1.975, 6.291, 9.66], [5.975, 3.973, 4.424], [3.536, 2.221, 8.507], [2.418, 0.297, 6.882], [5.888, 7.876, 0.254], [2.219, 2.726, 2.704], [4.135, 7.46, 8.602], [5.651, 2.335, 9.869], [9.154, 4.135, 9.16], [3.177, 2.727, 5.742], [5.911, 5.536, 9.952], [0.971, 2.919, 7.749], [1.088, 10.011, 10.463], [9.315, 7.829, 2.807], [6.899, 7.962, 8.404], [9.433, 9.785, 0.553], [10.159, 1.089, 10.151], [6.592, 9.434, 4.171], [1.954, 1.595, 10.881], [2.514, 10.586, 1.895], [9.773, 3.571, 6.139], [4.71, 4.736, 1.949], [10.732, 5.587, 11.02], [7.003, 1.085, 5.245], [6.557, 0.395, 8.052], [3.434, 5.347, 4.331], [4.395, 0.111, 10.124], [1.798, 7.849, 7.212], [8.427, 6.568, 10.332], [5.934, 6.55, 4.232], [0.315, 0.815, 1.576], [10.878, 10.402, 6.536]], "Sr": [[1.399, 6.208, 3.13], [4.9, 0.285, 6.12], [2.783, 9.702, 8.64], [8.585, 2.077, 7.708], [7.422, 9.01, 1.933], [6.331, 3.513, 0.647]]}}, "structure_relaxed_by_dft": {"cubic_cell_side_angstrom": 11.088, "positions_angstrom": {"Al": [[3.165, 10.006, 3.489], [3.824, 1.891, 10.281], [2.394, 2.016, 7.275], [2.928, 4.548, 5.736], [1.137, 10.997, 5.694], [6.883, 2.432, 4.127], [9.165, 4.91, 10.756], [6.171, 0.622, 9.807], [1.85, 2.624, 4.413], [0.264, 4.038, 6.636], [5.101, 9.601, 11.055], [0.244, 7.331, 6.686], [6.782, 7.094, 10.056], [9.349, 4.166, 4.581], [7.208, 9.799, 8.25], [4.971, 5.236, 3.59], [3.299, 3.71, 1.447], [6.685, 5.216, 5.534], [0.514, 0.565, 10.85], [2.126, 1.266, 1.632], [5.345, 8.257, 4.549], [9.621, 9.564, 7.294], [7.711, 10.565, 4.848], [2.091, 9.375, 0.704], [2.652, 6.649, 8.096], [5.424, 7.568, 7.45], [8.936, 10.894, 10.394], [9.556, 6.688, 4.076], [5.051, 0.771, 2.288]], "La": [[10.617, 7.825, 10.652], [1.196, 4.199, 10.066], [8.705, 5.74, 7.729], [9.035, 1.703, 1.768], [10.765, 9.625, 3.054], [5.218, 4.019, 8.294], [3.878, 6.42, 0.041]], "O": [[1.04, 8.198, 1.444], [0.082, 5.65, 7.261], [8.06, 9.802, 6.481], [7.641, 0.887, 10.907], [8.506, 2.943, 3.742], [10.311, 5.18, 3.564], [3.104, 5.123, 7.345], [3.979, 1.864, 1.255], [10.802, 7.517, 5.026], [6.43, 1.837, 2.538], [1.686, 9.91, 4.432], [1.266, 4.185, 5.167], [8.384, 5.705, 5.121], [5.487, 10.423, 1.45], [2.156, 5.035, 1.173], [6.491, 9.881, 9.935], [0.792, 1.384, 4.84], [8.643, 3.782, 0.858], [7.15, 3.946, 6.88], [8.908, 10.099, 8.831], [3.499, 8.788, 11.007], [4.154, 0.364, 3.776], [5.033, 8.773, 6.266], [5.858, 6.03, 6.835], [3.592, 3.741, 10.684], [10.064, 7.936, 7.778], [3.952, 8.468, 3.509], [8.867, 10.83, 3.518], [1.939, 6.352, 9.665], [5.963, 3.969, 4.43], [3.565, 2.194, 8.495], [2.397, 0.3, 6.883], [5.899, 7.868, 0.265], [2.217, 2.743, 2.7], [4.138, 7.452, 8.619], [5.667, 2.326, 9.891], [9.224, 4.128, 9.165], [3.183, 2.742, 5.751], [5.923, 5.532, 9.95], [0.987, 2.931, 7.761], [1.114, 10.031, 10.45], [9.318, 7.806, 2.798], [6.91, 7.933, 8.399], [9.459, 9.755, 0.543], [10.155, 1.073, 10.116], [6.59, 9.419, 4.165], [1.958, 1.626, 10.872], [2.506, 10.598, 1.897], [9.776, 3.575, 6.159], [4.697, 4.752, 1.954], [10.744, 5.575, 11.05], [6.98, 1.075, 5.225], [6.559, 0.395, 8.046], [3.429, 5.363, 4.335], [4.392, 0.114, 10.137], [1.805, 7.868, 7.204], [8.441, 6.549, 10.317], [5.936, 6.554, 4.242], [0.309, 0.838, 1.549], [10.843, 10.42, 6.519]], "Sr": [[1.37, 6.169, 3.085], [4.893, 0.315, 6.146], [2.813, 9.712, 8.632], [8.642, 2.061, 7.733], [7.424, 9.005, 1.931], [6.327, 3.55, 0.651]]}}, "run_times": ["melt and quench on the learned potential PET-MAD-S 1.6 (with VASP's single points, to correct its pressure), 6 runs (97 to 102 atoms): 3,338 to 12,140 s each on 4 vCPUs (AMD EPYC, Intel Xeon).", "r²SCAN+rVV10 relaxation in VASP, 6 runs (97 to 102 atoms): 264 to 1,361 s each on 16 vCPUs (AMD EPYC, Intel Xeon).", "r²SCAN response to a field in VASP, 4 runs (100 to 102 atoms): 1,927 to 2,317 s each on 16 vCPUs (AMD EPYC).", "r²SCAN+rVV10 force constants in VASP, 4 runs (100 to 102 atoms): 526 to 860 s each on 16 vCPUs (AMD EPYC, Intel Xeon).", "r²SCAN+rVV10 elastic constants in VASP, 6 runs (97 to 102 atoms): 1,015 to 2,865 s each on 16 vCPUs (AMD EPYC).", "HSE06 levels in VASP, 4 runs (100 to 102 atoms): 241 to 265 s each on 16 vCPUs (AMD EPYC, Intel Xeon).", "r²SCAN+U levels in VASP, 4 runs (100 to 102 atoms): 180 to 247 s each on 4 vCPUs (AMD EPYC, Intel Xeon).", "r²SCAN+U optical spectrum in VASP, 4 runs (100 to 102 atoms): 640 to 744 s each on 16 vCPUs (AMD EPYC)."]}